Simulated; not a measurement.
{"formula": "Fe2Pd5Au5", "space_group": "C2/m", "property": "magnetic ground state among collinear orders", "method": {"name": "r²SCAN", "program": "dft", "known_error": "On metals of V to Ni other than oxides and halides in our tests, it told rightly whether a magnet has a net moment or is an antiferromagnet in 82 of 96, made strong magnets' net moments 14% too large on average, and gave moments to 13 of 22 that have no magnetic order. Its competing phases and elements may have used any of our builds. Put on one zero, their energies agreed within 0.13 meV per atom in nine of ten, but about one magnetic run in fifty ended in another state."}, "notes": ["The moments are spins alone, and a site's is that within a sphere whose radius is about 0.4 of its atom's shortest bond.", "A label such as Pd3 counts that element's sites, in the structure's order.", "The values with spin–orbit coupling rest on a further run, with no atom moved and the spins started along c. All the others leave it out.", "r²SCAN puts the magnetic metals Cr, Fe and Co too low in energy beside many of their compounds, so one that has been made can seem unstable, most of all where that element is among its competing phases.", "Plain r²SCAN's moments in the antiferromagnetic metals that we tested were about right where the measured ones are large, but 1 to 2 μB too high where those are about 2 μB or less. Plain r²SCAN also gives moments, small or large, to many metals that have no magnetic order."], "caution": "Some of these results are doubtful; see the notes after them.", "values": {"magnetic_order": "antiferromagnetic", "kind_of_order_is_decided_in_this_method": true, "net_moment_μB_per_formula_unit": 0.0, "site_moments_μB": {"Fe": [3.55, -3.55], "Pd3": [0.17, -0.17], "Au2": [0.04, -0.04], "Au3": [0.04, -0.04]}, "with_spin_orbit": {"sizes_of_spin_moments_μB": {"Fe": 3.54, "Pd": {"from": 0.0, "to": 0.17}}}, "without_it_on_the_same_k_points": {"sizes_of_spin_moments_μB": {"Fe": 3.54, "Pd": {"from": 0.0, "to": 0.17}}}, "list_of_orders": [{"order": "the ground state's order (spins opposed in all of the Fe–Fe pairs at 3.90 Å, none at 3.99 Å, none at 4.91 Å and all at 5.73 Å)", "energy_meV_per_magnetic_atom": -16.3}, {"order": "spins opposed in none of the Fe–Fe pairs at 3.90 Å, none at 3.99 Å, none at 4.91 Å and all at 5.73 Å", "energy_meV_per_magnetic_atom": -12.8}, {"order": "spins opposed in none of the Fe–Fe pairs at 3.90 Å, none at 3.99 Å, all at 4.91 Å and none at 5.73 Å", "energy_meV_per_magnetic_atom": -8.4}, {"order": "parallel spins", "energy_meV_per_magnetic_atom": 0}]}, "structure": {"cell": {"a": 11.863, "b": 3.95, "c": 8.915, "beta": 116.04}, "sites": [["Fe", "4i", 0.0868, 0, 0.745], ["Pd", "2a", 0, 0, 0], ["Pd", "4i", 0.1631, 0, 0.4987], ["Pd", "4i", 0.2585, 0, 0.2531], ["Au", "2d", 0, 0.5, 0.5], ["Au", "4i", 0.3337, 0, 0.0001], ["Au", "4i", 0.4173, 0, 0.7475]], "relaxed_in": "r²SCAN", "starting_structure": "a calculated one from the Alexandria database"}, "ground_state": {"method": "r²SCAN", "program": "dft", "energy_above_hull_meV_per_atom": 44}, "notes_on_the_results": {"notes": ["By their coarse meshes of k-points, the list's energies can be several meV off.", "Spins are opposed in all of the Fe–Fe pairs at 3.93 Å and in none at 3.95 Å. The spins form alternating (011) layers, 1.8 Å apart.", "This is the lowest state found from 13 collinear starts. The list's distances and energies, per Fe, are from rougher runs with fewer k-points, on the structure relaxed from parallel spins. With the two compared states relaxed and with the full k-points, this state lies 14.7 meV per Fe below parallel spins. The list leaves out further states, from +6.7 up."]}}